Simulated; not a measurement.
{"material": "amorphous Ti₅₁Bi₃₉Si₁₀ oxide", "family": "optical oxide films and glasses", "design": {"base": "Ti", "second": "Bi", "second_percent": 39, "third": "Si", "third_percent": 10, "fourth": null, "fourth_percent": 0}, "nominal_atomic_percent": {"Bi": 13.9, "O": 64.35, "Si": 3.57, "Ti": 18.18}, "method": "One cell of this glass, which learned potentials quenched from the melt and DFT then relaxed. One cell's values scatter about the glass's. Springs kept the hot anions from pairing. So fast a quench leaves more disorder than a real glass has, and the composition may really crystallise or unmix. VASP then calculated the cells in r²SCAN+rVV10 at one k-point, without spin. A cell counts as relaxed if no force is over 0.15 eV/Å. A learned potential proposes how the ions follow a strain or a field, and directions in which it slides are pinned. That can leave one cell's modulus a fifth too high. The moduli are Voigt's averages, an upper bound. Neighbours are counted within 1.32 times the cation's usual distance to its three nearest anions, and their means are over the cations. The mean bond length averages each kind of bond's median. The formation energy is from the elements' crystals and molecules, whose runs had their own cutoff and k-meshes, with no correction. The electrons' responses are plain r²SCAN's. ε∞ and the Born charges are from our DFT code, by perturbation theory on a 3×3×3 mesh, and the ions' part of κ from its r²SCAN+rVV10 forces at one k-point. For the charges and the ions' part, our DFT code first relaxed each cell's atoms and volume again, in r²SCAN+rVV10. ε∞, the other values and any relaxed structure shown are of the cells as VASP had relaxed them. The spectrum is VASP's, of independent electrons on a 2×2×2 mesh, with the empty bands raised by HSE06's shift. Tauc's line is fitted where α is 30,000 to 200,000 per cm, and no gap is given where it ends well below the cells' lowest transitions. The index is at 633 nm, from our DFT code's ε∞, with that spectrum's dispersion.", "check_against_measurements": {"summary": "Against measurements on dense films and bulk glasses of oxides and oxynitrides, this method's mean error, and its root-mean-square error in a change, were: density 1% low and 5% (45 cases); Young's modulus 18% low and 21% (29 cases); index 1% high and 3% (34 cases); dielectric constant κ 3% low and 37% (76 cases); Tauc gap 13% low and 23% (31 cases, and 1 with no value). Over amorphous materials of all sorts, they were 1% high and 2% for 50 bond lengths, and 1% high and 13% for 53 coordination numbers. No formation energy or thermal conductivity was compared. Those cases had ε∞, the Born charges and the forces from VASP, so the index and κ with our DFT code's haven't been compared with measurements.", "properties": {"density": {"bar": "met", "least_change_taken_as_resolved": "12%"}, "Young's modulus": {"bar": "missed, with an error in a change of 21% (23% among films), against a bar of 11% and 64% for predicting no change", "least_change_taken_as_resolved": "26%"}, "refractive index": {"bar": "missed, with an error in a change of 4.1% among films, against a bar of 3.5% and 19% for predicting no change", "least_change_taken_as_resolved": "7%"}, "dielectric constant κ": {"bar": "missed, with an error in a change of 37% (45% among films), against a bar of 15% and 90% for predicting no change", "least_change_taken_as_resolved": "57%"}, "Tauc gap": {"bar": "missed, with an error in a change of 23%, against a bar of 9% and 39% for predicting no change", "least_change_taken_as_resolved": "26%"}, "mean bond length": {"bar": "missed, with an error in a change of 2.7% among films, against a bar of 2% and 22% for predicting no change", "least_change_taken_as_resolved": "4%"}, "mean coordination number": {"bar": "missed, with an error in a change of 13% (15% among films), against a bar of 10% and 69% for predicting no change", "least_change_taken_as_resolved": "17%"}}}, "doubts": ["Our DFT code's relaxation rearranged it, moving an atom by 1.1 Å, so the ions' part of its κ is of a different structure from its other values."], "atoms_in_the_cell": {"Bi": 14, "O": 65, "Si": 4, "Ti": 18}, "density_g_per_cm3": 5.953, "youngs_modulus_gpa": 63.697, "mean_coordination": 5.361, "mean_bond_length_angstrom": 2.057, "formation_energy_ev_per_atom": -2.576, "static_dielectric_constant": 33.471, "refractive_index": 2.327, "tauc_gap_ev": 3.76, "bulk_modulus_gpa": 61.891, "shear_modulus_gpa": 23.974, "electronic_dielectric_constant": 5.096, "hse06_gap_between_levels_at_gamma_ev": 3.814, "failures": [], "structure_from_the_learned_potential": {"cubic_cell_side_angstrom": 11.183, "positions_angstrom": {"Bi": [[10.769, 11.007, 9.746], [0.281, 0.856, 2.31], [4.156, 3.733, 7.095], [0.403, 0.84, 6.371], [7.764, 5.186, 9.811], [9.472, 6.625, 6.668], [1.833, 8.668, 7.996], [9.884, 3.653, 1.046], [6.023, 3.935, 1.733], [3.162, 0.837, 9.495], [5.957, 7.614, 7.737], [2.103, 9.145, 3.767], [7.405, 0.053, 6.335], [3.961, 6.634, 2.167]], "O": [[4.207, 2.806, 4.978], [0.662, 2.61, 0.971], [4.806, 9.478, 5.962], [6.205, 10.275, 1.514], [7.154, 7.243, 2.768], [9.974, 1.211, 7.943], [5.442, 0.845, 5.988], [11.121, 9.62, 3.303], [4.291, 0.544, 3.401], [9.106, 9.775, 9.709], [3.935, 5.739, 8.232], [7.498, 9.191, 7.661], [10.888, 6.436, 8.27], [9.973, 0.574, 4.843], [8.071, 4.992, 1.844], [10.642, 5.481, 0.068], [7.604, 0.875, 11.055], [2.868, 8.384, 1.555], [1.813, 6.692, 10.043], [2.23, 0.123, 1.913], [3.131, 5.326, 3.815], [5.915, 6.16, 10.025], [0.113, 5.631, 5.304], [0.276, 7.92, 0.945], [6.295, 9.282, 3.834], [4.122, 7.822, 3.992], [10.257, 3.917, 9.068], [3.489, 10.159, 8.107], [3.388, 2.936, 2.368], [7.699, 3.16, 8.656], [0.332, 10.169, 7.761], [5.865, 1.754, 1.811], [3.923, 4.788, 0.003], [10.616, 10.592, 0.898], [1.974, 7.814, 5.84], [6.787, 3.445, 10.993], [1.154, 2.843, 4.172], [7.319, 0.357, 8.555], [1.306, 7.019, 3.41], [9.351, 3.328, 4.149], [2.506, 4.645, 6.048], [3.914, 8.061, 10.368], [8.35, 9.438, 2.065], [5.071, 1.742, 9.256], [7.141, 0.592, 3.889], [8.973, 4.572, 6.636], [5.615, 8.09, 1.3], [2.994, 1.436, 7.269], [1.867, 5.388, 1.363], [9.717, 7.071, 2.555], [6.197, 7.327, 5.676], [4.176, 10.929, 0.085], [10.954, 3.03, 6.426], [8.013, 2.199, 5.998], [6.082, 4.475, 6.287], [10.823, 4.665, 2.693], [1.398, 9.567, 10.145], [2.282, 10.688, 5.493], [8.219, 5.651, 4.444], [8.926, 1.446, 2.236], [6.66, 3.198, 3.841], [1.642, 4.028, 9.935], [7.756, 6.48, 8.052], [3.257, 2.134, 0.133], [6.44, 9.414, 9.997]], "Si": [[6.801, 8.824, 2.333], [7.642, 10.004, 9.083], [8.362, 6.22, 2.933], [5.371, 8.449, 4.852]], "Ti": [[9.481, 3.01, 7.721], [10.175, 9.051, 1.919], [0.311, 5.331, 9.628], [6.776, 1.951, 9.751], [10.945, 3.886, 4.798], [2.314, 3.738, 0.398], [5.508, 1.564, 4.182], [1.866, 8.16, 11.157], [4.065, 6.124, 9.944], [8.718, 1.622, 4.136], [3.761, 0.999, 1.607], [7.321, 0.558, 1.612], [7.508, 4.098, 5.352], [1.894, 6.16, 5.137], [2.88, 3.531, 3.995], [5.081, 9.315, 0.02], [0.359, 6.229, 2.033], [3.732, 11.07, 6.471]]}}, "structure_relaxed_by_dft": {"cubic_cell_side_angstrom": 11.127, "positions_angstrom": {"Bi": [[10.687, 10.939, 9.663], [0.293, 0.879, 2.337], [4.12, 3.697, 7.082], [0.472, 0.821, 6.345], [7.739, 5.139, 9.752], [9.433, 6.654, 6.603], [1.826, 8.553, 7.944], [9.809, 3.66, 1.04], [5.97, 3.861, 1.76], [3.096, 0.838, 9.437], [5.903, 7.552, 7.688], [2.158, 9.158, 3.681], [7.482, 0.058, 6.316], [3.909, 6.542, 2.107]], "O": [[4.246, 2.765, 4.996], [0.679, 2.638, 0.999], [4.709, 9.313, 6.003], [5.996, 10.246, 1.547], [7.134, 7.275, 2.802], [9.916, 1.205, 7.895], [5.469, 0.756, 5.971], [11.034, 9.585, 3.286], [4.243, 0.481, 3.447], [9.038, 9.654, 9.698], [3.813, 5.75, 8.108], [7.459, 9.142, 7.602], [10.896, 6.471, 8.189], [9.953, 0.641, 4.784], [8.021, 4.993, 1.842], [10.607, 5.503, 0.074], [7.538, 0.814, 11.031], [2.916, 8.404, 1.513], [1.779, 6.674, 9.974], [2.239, 0.09, 1.952], [3.118, 5.264, 3.755], [5.833, 6.069, 9.851], [0.125, 5.642, 5.259], [0.286, 7.946, 0.946], [6.184, 9.264, 3.84], [4.058, 7.741, 3.962], [10.161, 3.953, 9.039], [3.47, 10.133, 8.112], [3.467, 2.9, 2.401], [7.65, 3.147, 8.62], [0.294, 10.07, 7.696], [5.837, 1.679, 1.878], [3.918, 4.734, 11.121], [10.526, 10.577, 0.893], [1.986, 7.761, 5.826], [6.767, 3.369, 10.975], [1.155, 2.77, 4.127], [7.305, 0.349, 8.546], [1.338, 7.025, 3.363], [9.346, 3.367, 4.16], [2.458, 4.54, 5.945], [3.869, 7.977, 10.293], [8.209, 9.547, 2.02], [5.021, 1.768, 9.189], [7.154, 0.569, 3.907], [8.953, 4.581, 6.606], [5.627, 8.013, 1.243], [2.957, 1.429, 7.183], [1.898, 5.412, 1.34], [9.662, 7.081, 2.509], [6.17, 7.228, 5.616], [4.108, 10.879, 0.031], [10.954, 3.036, 6.442], [8.02, 2.237, 6.024], [6.053, 4.468, 6.296], [10.785, 4.675, 2.671], [1.396, 9.562, 10.096], [2.275, 10.603, 5.49], [8.212, 5.657, 4.441], [8.888, 1.503, 2.208], [6.696, 3.153, 3.851], [1.632, 4.004, 9.86], [7.766, 6.479, 8.028], [3.236, 2.11, 0.183], [6.361, 9.35, 9.938]], "Si": [[6.695, 8.816, 2.332], [7.588, 9.921, 9.047], [8.317, 6.222, 2.924], [5.307, 8.356, 4.841]], "Ti": [[9.428, 3.002, 7.654], [10.106, 9.054, 1.899], [0.299, 5.326, 9.555], [6.725, 1.929, 9.704], [10.943, 3.874, 4.813], [2.296, 3.719, 0.387], [5.488, 1.507, 4.164], [1.868, 8.154, 11.087], [3.988, 6.062, 9.843], [8.677, 1.675, 4.092], [3.8, 0.953, 1.608], [7.341, 0.433, 1.622], [7.482, 4.109, 5.355], [1.913, 6.143, 5.072], [2.89, 3.472, 4.023], [5.003, 9.251, 0.021], [0.354, 6.231, 2.001], [3.746, 10.982, 6.457]]}}, "run_times": ["r²SCAN response to a field in our DFT code, 8 runs (98 to 101 atoms): 32 to 36 s each on one H100.", "r²SCAN+rVV10 relaxation in our DFT code, 4 runs (98 to 101 atoms): 59 to 121 s each on 8 vCPUs (AMD EPYC, Intel Xeon).", "r²SCAN+rVV10 force constants in our DFT code, along moves proposed by the learned potential PET-MAD-S 1.6, 4 runs (98 to 101 atoms): 202 to 505 s each on 8 vCPUs (AMD EPYC, Intel Xeon)."]}